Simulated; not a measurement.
{"formula": "Sr3Cu2Sc2O5S2", "space_group": "I4/mmm", "property": "relaxed structure and ground state", "method": {"name": "r²SCAN+D4", "program": "dft", "in_general": "The crystal is relaxed with density functional theory in a plane-wave PAW code, using r²SCAN+D4, with spin. That is r²SCAN, a meta-GGA functional, with the D4 correction for dispersion forces. DFT starts from a learned potential's guess (PET-MAD or PET-OMat) where that lies near the starting structure, and from the starting structure too where the guess goes far. A few collinear magnetic orders are tried wherever a moment survives, and the relaxation keeps the starting symmetry unless such an order lowers it. All this is at 0 K, for perfectly ordered crystals, without zero-point energy, spin–orbit coupling or a Hubbard U. D4 adds an attraction between pairs of atoms, whose strength goes by their elements, their numbers of neighbours and their estimated charges, and a term for triples. For many elements the pairs' strength can change abruptly with the number of neighbours, which put steps of up to 40 meV per atom in the energies of their measured crystals as we scaled the cells. Such steps turned up with Be, Na, Mg, K, Ca, Cr, Mn, Fe, Co, Ni, Rb, Sr, Tc, Ru, Pd, In, Sn, Cs, Ba, Eu, Re, Os, Tl and Pb, though seldom with some of them. Smaller ones, of up to about 7 meV per atom, also turned up with some of the other elements, most often Mo and W."}, "notes": ["The dispersion term of r²SCAN+D4 can change abruptly with an atom's number of neighbours. As we scaled measured crystals' cells, this put steps of up to 14 meV per atom in the energies of some with Sr. We didn't check this crystal or its elements' references for such a step. One could make its cell and energy wrong."], "values": {"volume_Å3_per_atom": 15.18, "density_g_per_cm3": 4.88, "formation_energy_eV_per_atom": -2.684, "band_gap_eV": 2.33, "least_direct_gap_eV": 2.33, "magnetic_order": "none"}, "structure": {"cell": {"a": 4.058, "c": 25.799}, "sites": [["Sr", "2a", 0, 0, 0], ["Sr", "4e", 0, 0, 0.1448], ["Cu", "4d", 0, 0.5, 0.25], ["Sc", "4e", 0, 0, 0.4234], ["O", "2b", 0, 0, 0.5], ["O", "8g", 0, 0.5, 0.0867], ["S", "4e", 0, 0, 0.301]], "relaxed_in": "r²SCAN+D4", "starting_structure": "a measured one from the Crystallography Open Database", "before_relaxation": {"space_group": "I4/mmm", "cell": {"a": 4.076, "c": 25.985}, "sites": [["Sr", "2a", 0, 0, 0], ["Sr", "4e", 0, 0, 0.1431], ["Cu", "4d", 0, 0.5, 0.25], ["Sc", "4e", 0, 0, 0.427], ["O", "2b", 0, 0, 0.5], ["O", "8g", 0, 0.5, 0.087], ["S", "4e", 0, 0, 0.305]]}}, "measured": ["Measured at an unlisted temperature: a = 4.076 Å and c = 25.985 Å (Otzschi et al., Journal of Low Temperature Physics 117, 729, 1999; COD 1521707). The relaxed volume is 1.6% smaller. In the measured cell, the relaxed fractional coordinates put every atom within 0.11 Å of its measured place."], "notes_on_the_results": {"notes": ["Relaxed Sr₃Cu₂Sc₂O₅S₂: space group I4/mmm, 14 atoms in the primitive cell, 15.18 Å³ per atom, 4.88 g/cm³", "Neighbours: Sr1 has 12 O (4 at 2.87 and 8 at 3.02 Å) [SrO₁₂ cuboctahedron]. Sr2 has 4 O at 2.52 Å and 4 S at 3.19 Å. Cu has 4 S at 2.42 Å and 4 Cu at 2.87 Å [CuS₄ tetrahedron, angles 107 to 114°]. Sc has 5 O (1 at 1.98 and 4 at 2.05 Å) and 1 S at 3.16 Å. O1 has 2 Sc at 1.98 Å (180° apart) and 4 Sr at 2.87 Å. O2 has 2 Sc at 2.05 Å (165° apart) and 4 Sr (2 at 2.52 and 2 at 3.02 Å). S has 4 Cu at 2.42 Å, 1 Sc at 3.16 Å and 4 Sr at 3.19 Å. The shortest Sr–Sc distance is 3.37 Å, Sr–Cu 3.39 Å, Sr–Sr 3.74 Å and Sc–Sc 3.95 Å.", "Formation energy: −2.684 eV per atom, from fcc Sr (space group Fm-3m, ferromagnetic in r²SCAN+D4, unlike the real metal; the moments lower it by about 8 meV per atom), fcc Cu (space group Fm-3m), hcp Sc (space group P6_3/mmc, ferromagnetic in r²SCAN+D4, unlike the real metal; the moments lower it by about 40 meV per atom), O₂ molecules and orthorhombic S₈ (space group Fddd).", "Magnetism: no moments survive from a start with parallel spins.", "Band gap (r²SCAN+D4): 2.33 eV, direct, at Γ."]}, "run_times": {"this_calculation": ["r²SCAN+D4 single point, 2 runs (14 atoms): 8 s (243 k-points) and 10 s (49 k-points, spin-polarised) on 4 vCPUs.", "r²SCAN+D4 relaxation (14 atoms, 49 k-points, 6 steps): 12 s on 4 vCPUs (Intel Xeon).", "r²SCAN+D4 single point with band energies, 2 runs (14 atoms, 49 k-points): 7 s (bands at 44 k-points) and 8 s (bands at 3 k-points) on 4 vCPUs.", "Together these used 3.0 vCPU-minutes."]}}